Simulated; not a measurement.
{"material": "amorphous W₄₀Pb₂₂Te₃₈ oxide", "nominal_atomic_percent": {"O": 68.55, "Pb": 6.92, "Te": 11.95, "W": 12.58}, "how_its_cells_were_made": "The learned potential PET-MAD-S 1.6 cooled 6 melts of about 101 atoms (starting temperature 3700 to 4200 K) at 82 to 92 K/ps, with its pressure corrected to DFT's, to 45% of their starting temperature, and then to 300 K in a few ps. VASP, in r²SCAN+rVV10 without spin, then relaxed each glass's atoms and volume at 0 K. Springs kept the hot anions from pairing. So fast a quench leaves more disorder than a real glass has, and the composition may really crystallise or unmix.", "cell": "Number 6 of 6. One cell's values scatter about the glass's.", "atoms_in_the_cell": {"O": 70, "Pb": 7, "Te": 12, "W": 13}, "structure": {"method": "A learned potential's quench, last relaxed in r²SCAN+rVV10 by our DFT code.", "cubic_cell_side_angstrom": 11.745, "positions_angstrom": {"O": [[7.87, 4.02, 4.84], [8.16, 1.37, 1.5], [9.73, 3.33, 0.52], [0.35, 8.32, 2.65], [3.96, 2.93, 9.3], [3.89, 10.5, 7.6], [5.8, 2.43, 6.12], [6.91, 11.04, 11.55], [2.24, 2.83, 4.49], [6.16, 5.85, 5.56], [6.35, 8.71, 10.04], [2.49, 6.89, 4.09], [8.67, 6.48, 11.28], [5.88, 11.27, 5.28], [4.63, 4.17, 4.1], [0.01, 11.3, 9.62], [9.76, 2.31, 5.33], [7.82, 1.11, 6.45], [7.48, 8.24, 0.84], [6.54, 3.29, 2.64], [3.55, 4.4, 6.38], [6.26, 7.82, 7.49], [11.14, 0.8, 1.32], [8.19, 8.35, 3.88], [0.82, 3.81, 8.16], [9.59, 11.35, 7.85], [1.28, 6.56, 8.62], [0.52, 5.47, 2.87], [0.75, 10.31, 0.71], [0.06, 2.21, 10.81], [6.21, 4.02, 8.14], [0.22, 7.28, 5.12], [6.88, 5.91, 9.76], [4.49, 9.95, 0.98], [9.32, 6.08, 8.42], [3.28, 1.7, 6.85], [2.67, 11.52, 4.95], [2.48, 8.98, 5.73], [6.89, 1.51, 9.07], [4.17, 5.84, 8.74], [9.3, 10.48, 10.52], [2.04, 4.71, 10.71], [8.85, 3.11, 7.94], [9.55, 11.27, 4.92], [3.11, 5.14, 1.65], [11.57, 0.75, 6.28], [2.57, 9.47, 3.1], [0.49, 8.29, 10.56], [7.17, 10.76, 3.04], [1.39, 9.11, 8.07], [7.59, 9.59, 6.16], [4.59, 1.6, 4.15], [10.85, 2.89, 3.01], [1.15, 3.22, 1.36], [8.83, 4.37, 2.57], [6.49, 6.05, 2.84], [2.24, 0.77, 9.01], [2.6, 0.5, 2.39], [5.43, 8.74, 4.17], [10.43, 8.34, 0.67], [8.56, 8.84, 8.41], [7.06, 3.54, 11.67], [1.93, 7.42, 0.78], [4.28, 0.46, 10.71], [10.98, 5.18, 10.28], [5.34, 0.8, 1.59], [5.33, 6.72, 0.02], [2.52, 10.1, 10.35], [10.6, 5.02, 4.89], [0.29, 10.06, 4.74]], "Pb": [[8.99, 7.03, 2.1], [0.7, 0.9, 3.86], [3.92, 2.69, 2.06], [8.38, 6.99, 6.6], [4.29, 6.8, 6.63], [8.82, 10.72, 1.05], [4.11, 7.43, 2.08]], "Te": [[1.14, 5.64, 4.64], [5.14, 4.6, 9.66], [3.67, 11.08, 3.4], [6.47, 1.18, 4.72], [1.5, 11.69, 10.63], [1.39, 5.27, 1.04], [4.09, 1.14, 8.71], [2.22, 10.55, 6.84], [2.12, 8.3, 9.58], [10.26, 9.98, 9.09], [6.83, 9.51, 8.01], [8.91, 5.11, 9.92]], "W": [[0.82, 4.99, 9.39], [9.83, 0.57, 6.25], [0.43, 8.6, 0.78], [3.68, 2.87, 5.54], [7.25, 2.49, 7.7], [6.96, 9.57, 4.36], [9.72, 3.69, 4.14], [5.26, 11.38, 0.28], [1.25, 8.7, 4.29], [6.82, 7.37, 11.11], [7.9, 3.09, 1.38], [6.33, 4.83, 4.09], [11.32, 2.43, 0.73]]}}, "density": {"method": "The volume that VASP's r²SCAN+rVV10 gave after the learned potential's quench.", "known_error": "It was 4% from the measured density (root mean square) in 45 oxide glasses and dense films.", "g_per_cm3": 6.65}, "thermal_conductivity": {"method": "Calculated by the harmonic theory of Allen and Feldman, in r²SCAN+rVV10 without spin, by our plane-wave PAW DFT code. That relaxed the cell's atoms again at its volume, to 0.003 eV/Å, and found its force constants by perturbation theory, at 500 eV and Γ. They were interpolated to 4×4×4 wavevectors, with the long-ranged forces of the Born charges. A mode's diffusivity sums its couplings to the others by the heat flux, and we gave that sum's delta function a Gaussian's standard deviation of 0.9 meV, which is four spacings of the lower half of the modes. The modes have Bose–Einstein statistics, and the structure is frozen at every temperature. Anharmonicity, the long free paths of sound waves, any electrons' heat and a film's interfaces are left out.", "known_error": "It usually reads low, and it failed its check on films. For about 55 bulk oxide glasses at room temperature, it gave a median 0.8 of the measured value, and 0.65 to 1.1 for eight in ten. About a quarter of those were measured as diffusivities, which we multiplied by our own heat capacities. For 19 oxide and nitride films the median was 0.8 too, but that range was 0.5 to 1.6, and it predicted the changes between one laboratory's films no better than assuming none. In–Zn and In–Ga–Zn oxides read 0.45 to 0.75, and no oxide of Hf or Zr could be checked. Other temperatures are nearly unchecked, and the cold values can be much lower still, as Si₃N₄'s was at 100 K.", "cautions": ["Some of these results are doubtful; see the notes after them."], "at_300_k_w_per_m_k": 0.434, "along_x_y_and_z_at_300_k_w_per_m_k": [0.409, 0.448, 0.444], "by_temperature_w_per_m_k": {"100 K": 0.264, "150 K": 0.328, "200 K": 0.373, "250 K": 0.408, "300 K": 0.434, "400 K": 0.47, "500 K": 0.491, "600 K": 0.504}, "notes_on_the_results": {"cautions": ["In this cell, some interpolated modes away from Γ are imaginary, and are left out."]}}, "dielectric_response": {"method": "Perturbation theory in r²SCAN+rVV10 by our DFT code, on a shifted 2×2×2 mesh, with the ions' part from the harmonic modes at Γ. One soft mode can dominate that part in a cell.", "known_error": "These weren't themselves checked against measurements. In 356 oxide cells both constants were a median 2% above those of a method in VASP, whose static constant erred by about 25% against measured oxides. That one was 1.6 to 1.8 times too high for five of nine films with much La or Zr, and only 0.4 to 0.6 of the four highest measured constants, those of Nb₂O₅, SrTa₂O₆, LaLuO₃ and a bismuth borate.", "electronic_dielectric_constant": 4.23, "static_dielectric_constant": 27.1, "mean_born_charges_e": {"O": -2.07, "Pb": 3.46, "Te": 4.46, "W": 5.18}}, "run_times": ["r²SCAN+rVV10 relaxation, perturbation theory with a field and Allen–Feldman sums in our DFT code (102 atoms): 777 s on 16 vCPUs (AMD EPYC)."]}